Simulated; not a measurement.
{"property": "capture of carriers at a defect's level", "host": "diamond", "formula": "C", "space_group": "Fd-3m", "defect": "S on a site of C next to S on a site of C", "symbol": "S_C–S_C", "level": "(-1/-2)", "series": ["Capture at the levels of S_C–S_C in diamond", "Capture at the (-1/-2) level of S_C in diamond, alone and with a neighbouring defect"], "method": "Every value is calculated by DFT, and not measured, in our plane-wave PAW DFT code. Each is under its method's name: the screened hybrid HSE06; DD-r²SCAN, which is r²SCAN with a share of 1/ε∞ = 0.173 of unscreened exact exchange; the middle-range hybrid HISS; or plain r²SCAN, whose gap is too narrow. The cell has 216 sites, on r²SCAN's lattice, with a shifted 2×2×2 k-mesh and smooth cutoffs centred on 390 eV (HSE06, DD-r²SCAN, HISS and r²SCAN). Each charge's start came from a search of many sites, shapes and spins in r²SCAN and HSE06, on an earlier build. HSE06 relaxed those starts. To find two states that a downhill path joins, one charge's structure is then given the other charge and relaxed. Each method relaxed both states at those spins, and followed each along the line through the minima, with closed shells kept unpolarised. Lower electronic states were searched for at both minima's structures, and not at the other points. The points take a looser SCF tolerance than the default, which moved a test's energy by under 0.2 meV. Where the carrier leaves its orbital on the defect, the difference of the two curves is extended as a straight line. Levels have Kumagai and Oba's correction (Phys. Rev. B 89, 195205), and count from that method's own band edges. Cross-sections follow Alkauskas, Yan and Van de Walle (Phys. Rev. B 90, 075202), on each method's anharmonic curves. All take HSE06's electron–phonon coupling with the bands within 26 meV of the edge, uncorrected for the cell's charge, and a point charge's Sommerfeld factor at HSE06's harmonic mean mass. That analysis is by our own code. There is no spin–orbit coupling, dispersion term, vibrational entropy or narrowing of the gap by vibrations.", "lab_check": {"result": "This kind missed most of the marks that were set before it was compared with measurements. Only its levels passed. The figures are HSE06's, mostly for Si, Ge and GaN, and no gate oxide or silicon nitride was checked.", "levels": "Passed in HSE06 and DD-r²SCAN, and missed in the other two. 55 of 57 were found, and missed by 0.13 eV on average (10% of the gap), and by up to 0.67. DD-r²SCAN's missed by 0.13, HISS's by 0.18 and r²SCAN's by 0.28. Differences within a host missed by 0.14 eV, which is 90% of their mean size, though those over 0.2 eV had the right sign in 93% of pairs. The only three in oxides (Ga₂O₃ and ZnO) were all about 0.4 eV too shallow (34 to 71% of their depth). HSE06's gaps of GaN and AlN are 8% too narrow, and the other hybrids' 5 to 16% too wide. Oxides' gaps may be further off.", "relaxation_energies": "Missed. 20 were too large by 0.17 eV on average (53% of the measured mean), as an offset and not a factor, and the other hybrids' were larger still. In GaN about 0.07 eV of that comes from how the measured ones are defined. Changes within a host were good to 28%, and those over 0.1 eV had the right sign in 96% of pairs. Ten phonon energies were 37% too low, largely as they leave out the ions beyond the cell.", "light": "Missed. All 16 energies were too low, by 0.45 eV on average (17%; DD-r²SCAN's missed by 12% and HISS's by 11%) and by up to 1.3 in ZnO, though changes over 0.2 eV within a host all had the right sign. Ten widths in GaN were within 11% on average, but their order was unreliable.", "cross_sections": "Missed badly. 30 of 44 got a value. The 16 that release under three times their relaxation energy were off by a median factor of 10, and by up to 10⁵. The other 14 were off by a median factor of about 6,000, and by up to 10¹⁰ or more, nearly all too low, as were all 7 at attractive centres.", "barriers": "Missed. The cross-sections' own had a value for only 11, which missed by 0.02 eV on average, or as much as their size. Of the 16 classical barriers on the curves, 8 were under 0.1 eV, and the rest were 0.12 to 2.3 eV. So a high barrier or a small cross-section here doesn't show that the real capture is slow."}, "known_error": "A random sample, of 69 levels of 25 defects, was repeated in HSE06 in a cell about twice as large, at one k-point. In gaps over 2 eV the levels moved by 0.3% of the gap on average, the relaxation energies by 1.5% of their mean and the barriers by 5% of theirs. In narrower gaps those were 1.3%, 7% and 27%, the last mostly in a few cases. Cross-sections typically moved under twofold, but at worst by over 10⁵ (in Ge). By the later, fuller set of those repeats, about one in nine distances between the minima, and one in seven Huang–Rhys factors, moved by 10% or more. Searching 26 crossings in all coordinates changed their barriers by about 20% of their mean, and lowered 5 by over 0.1 eV. In a small cell, VASP's HSE06 repeated 172 sums of the two relaxation energies to 0.3% of their mean in the wider gaps, and to 0.5% in the narrower. In one more it ended in another electronic state, and was 55% higher. A barrier that rests on an extended curve is rough. Searching 61 defects again, with three times the random moves, found a lower state at 7 of their 183 stable charges (4%).", "definitions": "Q is the mass-weighted distance along the straight line from the higher charge's minimum (x = 0) to the lower's (x = 1). A charge's relaxation energy is its energy at the other's structure above its own minimum. Its phonon energy is from the cell's curvature along Q about that minimum, and its Huang–Rhys factor counts the phonons in its relaxation. A barrier on the curves is the least classical energy at which the two states meet, with the carrier at its band's edge. Tunnelling or a crossing off the line can make a real activation energy far lower, and a repulsive centre's field adds to it. Marcus's is (released − λ)²/4λ, for the mean relaxation energy λ, where the two are within twofold. A capture is inverted if it releases more than the final charge's relaxation energy. Light's energies are vertical ones, between the level and that band's edge. They're given where they lie in the gap and both charges keep the carrier on the defect, and don't show that it glows. A width is at half height, for a Gaussian. It takes one vibration along the line for all those in the cell, and so is narrower than they would give wherever soft and stiff ones both take part. A cross-section is for direct capture by many phonons alone, into one final structure, and is the coefficient over √(3kT/m), with the density-of-states mass. It leaves out capture through excited or hydrogen-like states, other vibrations, Auger capture and light, so a real one can be far larger. The carrier is taken to be in its band, though many oxides trap holes by themselves. A host's atom between the sites, with an empty site beside it, has sometimes just swung aside by about 1 Å, with its bonds whole. A small v is a vacancy.", "notes_with_values_in_HSE06_unless_they_name_another_method": ["Some of these results are doubtful; see the notes after them."], "band_gap_eV": {"HSE06": 5.29, "DD-r²SCAN": 5.59, "HISS": 6.02, "r²SCAN": 4.36}, "level_above_valence_band_eV": {"HSE06": 4.98, "DD-r²SCAN": 5.12, "HISS": 5.44, "r²SCAN": 4.41}, "distance_between_the_minima_u½Å": {"HSE06": 2.13, "DD-r²SCAN": 2.13, "HISS": 2.26, "r²SCAN": 2.0}, "longest_move_of_an_atom_Å": {"HSE06": 0.55, "DD-r²SCAN": 0.55, "HISS": 0.58, "r²SCAN": 0.51}, "states": [{"charge": -1, "net_spin_μB": 1, "structure_in_HSE06": "One S lies on a 4-fold site of C, with 5 C at 1.79 to 1.92 Å and 1 S at 2.35 Å. One S lies between the sites, with 6 C at 1.66 to 2.10 Å and 1 S at 2.35 Å. A 4-fold site of C is empty, 1.27 Å from the S and 1.15 Å from the S. Those two atoms are 2.35 Å apart. Of the host's other atoms, these have drawn apart: C–C from 1.54 to 2.38 Å and C–C from 1.54 to 2.38 Å.", "relaxation_energy_eV": {"HSE06": 1.18, "DD-r²SCAN": 1.19, "HISS": 1.2, "r²SCAN": 1.1}, "phonon_energy_meV": {"HSE06": 104, "DD-r²SCAN": 105, "HISS": 110, "r²SCAN": 101}, "Huang_Rhys_factor": {"HSE06": 11.0, "DD-r²SCAN": 11.0, "HISS": 11.0, "r²SCAN": 11.0}}, {"charge": -2, "net_spin_μB": 0, "structure_in_HSE06": "One S lies on a 4-fold site of C, with 5 C at 1.79 to 1.93 Å and 1 S at 2.34 Å. One S lies between the sites, with 7 C at 1.67 to 2.11 Å and 1 S at 2.34 Å. A 4-fold site of C is empty, 1.28 Å from the S and 1.15 Å from the S. Those two atoms are 2.34 Å apart. Of the host's other atoms, these have drawn apart: C–C from 1.54 to 2.39 Å, C–C from 1.54 to 2.39 Å and C–C from 1.54 to 2.22 Å.", "relaxation_energy_eV": {"HSE06": 0.44, "DD-r²SCAN": 0.49, "HISS": 0.58, "r²SCAN": 0.36}, "phonon_energy_meV": {"HSE06": 78, "DD-r²SCAN": 78, "HISS": 89, "r²SCAN": 67}, "Huang_Rhys_factor": {"HSE06": 5.7, "DD-r²SCAN": 6.3, "HISS": 6.5, "r²SCAN": 5.3}}], "electron_capture": {"reaction": "S_C–S_C(-1) + e⁻ → S_C–S_C(-2)", "centre": "repulsive", "energy_released_eV": {"HSE06": 0.32, "DD-r²SCAN": 0.46, "HISS": 0.58, "r²SCAN": -0.06}, "barrier_on_the_curves_eV": {"HSE06": 0.07, "DD-r²SCAN": 0.0, "HISS": 0.0}, "absorbed_light_that_frees_the_carrier_eV": {"HSE06": 1.5, "DD-r²SCAN": 1.65, "HISS": 1.78, "r²SCAN": 1.04}, "direct_multiphonon_cross_section_at_300_K_cm²": {"HSE06": 2.9e-19, "DD-r²SCAN": 4.4e-18, "HISS": 5.2e-18, "r²SCAN": 1.4e-23}, "its_range_among_the_hybrids_in_decades": 1.3, "in_HSE06": {"coupling_eV_per_u½Å": 0.02, "coupling_taken_at": "S_C–S_C(-2)", "Sommerfeld_factor_at_300_K": 0.00065, "coefficient_at_300_K_cm³_per_s": 4.8e-12, "cross_section_cm²": {"150 K": 3e-20, "450 K": 8.5e-19}, "its_activation_energy_near_300_K_eV": 0.07}}, "hole_capture": {"reaction": "S_C–S_C(-2) + h⁺ → S_C–S_C(-1)", "centre": "attractive", "energy_released_eV": {"HSE06": 4.98, "DD-r²SCAN": 5.12, "HISS": 5.44, "r²SCAN": 4.41}, "barrier_on_the_curves_eV": {"HSE06": "not found, as the level stops moving", "DD-r²SCAN": "not found, as the level stops moving", "HISS": "not found, as the level stops moving", "r²SCAN": "not found, as the level stops moving"}, "emitted_light_eV": {"HSE06": 3.8, "DD-r²SCAN": 3.93, "HISS": 4.24, "r²SCAN": 3.32}, "its_width_at_0_K_eV": {"HSE06": 0.13, "DD-r²SCAN": 0.12, "r²SCAN": 0.16}, "absorbed_light_that_frees_the_carrier_eV": {"HISS": 6.02}, "no_cross_section": "The curves give none."}, "agreement_between_methods": {"the_level_lies": {"in the gap's upper half": "HSE06, DD-r²SCAN and HISS", "outside the gap": "r²SCAN"}, "the_electron's_capture_is": {"not inverted": "HSE06, DD-r²SCAN and r²SCAN", "inverted": "HISS"}, "the_hole's_capture_is": {"inverted": "HSE06, DD-r²SCAN, HISS and r²SCAN"}, "range_of_λ_among_the_hybrids_as_percent_of_its_mean": 9}, "atoms_in_HSE06": {"orbital_that_takes_the_carrier": "By Löwdin's projections at x = 0.4 and one k-point, which can make like atoms differ, it has 20% on S2 (mostly p), 10% on C1 (mostly p), 10% on C2 (mostly p), 9% on C11 (mostly p) and 7% on C3 (mostly p), and 5% on the half of the atoms that is furthest from the defect.", "bonds_and_near_distances_that_change_most_Å_from_-1_to_-2": ["C9–C11 1.562 → 2.218", "C9–S2 2.417 → 1.816", "C9–C10 1.611 → 1.529", "C12–C11 1.556 → 1.503", "C11–C14 1.539 → 1.492", "C13–C11 1.539 → 1.492"], "columns": "atom | place at x = 0, in Å from the defect's middle | move to x = 1, in Å | moments at x = 0 and 1, in μB", "nearest_atoms": ["S1 | 0.62 -0.82 0.62 | 0.00 -0.01 0.00 | 0.01 0.00", "S2 | -0.50 0.92 -0.50 | 0.04 0.03 0.04 | 0.28 0.00", "C1 | -0.68 0.51 1.10 | -0.06 -0.06 0.02 | 0.09 0.00", "C2 | 1.10 0.51 -0.68 | 0.02 -0.06 -0.06 | 0.09 0.00", "C3 | -1.08 -1.01 -1.08 | 0.01 0.05 0.01 | 0.08 0.00", "C4 | -0.36 1.83 -2.02 | 0.01 0.01 0.01 | 0.04 0.00", "C5 | -2.02 1.83 -0.36 | 0.01 0.01 0.01 | 0.04 0.00", "C6 | -0.16 -1.97 1.75 | 0.00 -0.01 0.01 | 0.00 0.00", "C7 | 1.75 -1.97 -0.16 | 0.01 -0.01 0.00 | 0.00 0.00", "C8 | 1.76 -0.03 1.76 | -0.01 0.01 -0.01 | 0.00 0.00", "C9 | 0.77 2.54 0.77 | -0.32 -0.30 -0.32 | 0.02 0.00", "C10 | -0.16 3.48 -0.16 | -0.04 -0.01 -0.04 | 0.02 0.00", "C11 | 1.67 3.46 1.67 | 0.06 0.06 0.06 | 0.01 0.00", "C12 | 2.57 2.58 2.57 | 0.00 0.03 0.00 | 0.00 0.00", "C13 | 2.55 4.35 0.77 | 0.00 0.00 0.03 | 0.00 0.00", "C14 | 0.77 4.35 2.55 | 0.03 0.00 0.00 | 0.00 0.00"]}, "curves_in_HSE06": {"columns": "x | Q in u½Å | the cell's energy in eV above its own minimum, of S_C–S_C(-1) | of S_C–S_C(-2). Brackets mark a point that the curve leaves out, as one charge's electrons are changing their state there or before it, and a dash one that wasn't obtained.", "points": ["-0.51 | -1.09 | 2.657 | 3.291", "-0.40 | -0.86 | 1.444 | 2.065", "-0.28 | -0.60 | 0.630 | 1.225", "-0.19 | -0.40 | 0.249 | 0.810", "0.00 | 0.00 | 0.000 | 0.443", "0.20 | 0.43 | 0.182 | 0.374", "0.40 | 0.85 | 0.551 | 0.348", "0.60 | 1.28 | 0.886 | 0.244", "0.80 | 1.70 | 1.072 | 0.089", "1.00 | 2.13 | 1.180 | 0.000", "1.27 | 2.71 | 1.660 | 0.351", "1.35 | 2.87 | 1.948 | 0.618", "1.49 | 3.16 | 2.804 | 1.443", "1.61 | 3.43 | 4.039 | 2.658"]}, "host_crystal": {"primitive_cell_Å": ["0.0000 1.7799 -1.7799", "-1.7799 -1.7799 0.0000", "0.0000 1.7799 1.7799"], "supercell_matrix": [[-3, 0, 3], [-3, 0, -3], [-3, -6, -3]], "nearest_image_Å": 10.7, "means_over_directions_in_r²SCAN": {"optical_permittivity": 5.78, "static_permittivity": 5.78}, "masses_of_one_band_and_valley_in_HSE06": {"electron": {"density_of_states": 0.48, "harmonic_mean": 0.37}, "hole": {"density_of_states": 0.61, "harmonic_mean": 0.33}}}, "notes_on_the_results": {"notes_with_values_in_HSE06_unless_they_name_another_method": ["In S_C–S_C(-1), S has left its site.", "In S_C–S_C(-2), S has left its site.", "In HSE06, DD-r²SCAN, HISS and r²SCAN the level stops moving along the line before it reaches the valence band. An excited state, which an extended curve may follow, or other motions could still take it there, so this doesn't show that holes are captured slowly.", "In HISS the carrier changes its orbital on the defect between the minima. The curves keep to one orbital, so barriers beyond that change are less sure.", "In r²SCAN the level lies outside the gap, so one of the two charges would give up its carrier to a band."]}, "run_times": ["HSE06 relaxation and search for lower electronic states in our DFT code, 2 runs (216 atoms): 25 to 30 s each on one H100.", "HSE06 relaxation and search for lower electronic states in our DFT code (216 atoms): 871 s on 32 vCPUs (Intel Xeon 6975P-C).", "HSE06 in our DFT code: both charges' relaxations, the points of both curves, and the searches for lower electronic states (216 atoms): 191 s on one H100.", "HSE06 relaxation of the perfect supercell, and band edges in the primitive cell, in our DFT code (216 atoms): 9 s on one H200.", "HSE06 electron–phonon couplings with the band edges in our DFT code (216 atoms): 104 s on one H100.", "DD-r²SCAN in our DFT code: both charges' relaxations, the points of both curves, and the searches for lower electronic states (216 atoms): 258 s on one H100.", "DD-r²SCAN relaxation of the perfect supercell, and band edges in the primitive cell, in our DFT code (216 atoms): 15 s on one H200.", "HISS in our DFT code: both charges' relaxations, the points of both curves, and the searches for lower electronic states (216 atoms): 233 s on one H100.", "HISS relaxation of the perfect supercell, and band edges in the primitive cell, in our DFT code (216 atoms): 27 s on one H200.", "r²SCAN in our DFT code: both charges' relaxations, the points of both curves, and the searches for lower electronic states (216 atoms): 1,184 s on 32 vCPUs (AMD EPYC 9755).", "r²SCAN relaxation of the perfect supercell, and band edges in the primitive cell, in our DFT code (216 atoms): 27 s on 32 vCPUs (Intel Xeon)."]}